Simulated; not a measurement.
{"title": "Diffusion of Cd through ScAl, by Al vacancies", "series": ["Cd in intermetallic compounds, on a host atom's site", "Guests in ScAl, on the Al site"], "method": "Plane-wave PAW DFT in our DFT code, in a neutral periodic cell of the ideal crystal, of fixed size, at 0 K, with no zero-point energy or spin–orbit coupling. The learned potential PET-OMat-S 1.0 proposed starting structures, and gives none of the values. r²SCAN relaxed them with quicker settings: a 2×2×2 k-mesh, a smearing of 0.2 eV, coarser grids, larger cores for a host's late metals, and plane waves that fade out around 390 eV. r²SCAN's energies are single points at those structures, on a 5×5×5 mesh (interpolated from a coarser one) with that cutoff at 390 eV and a search for lower electronic and magnetic states, and are extrapolated from a smearing of 0.1 eV to none. PBEsol, RPBE and optB86b-vdW gave single points on the coarse mesh, with spin only where r²SCAN has moments and with those structures stretched to each one's own lattice, and take r²SCAN's correction for the mesh.", "search": "The potential found 14 forms and tried 63 paths between them. r²SCAN then made 14 relaxations, screened the saddles that could matter by single points, and made 4 climbing-image elastic bands, from bent starts. No saddle's vibrations were calculated. The search allows one vacancy, within 6.1 Å of the guest, and at most one host atom on a wrong site, so it leaves out clusters of vacancies. This is diffusion through the perfect lattice, while in a real film grain boundaries are often much faster.", "definitions": "The migration barrier is the highest saddle of the lowest path found on which the guest can travel without end, over the defect's lowest form. The pair has to travel as a whole, so the vacancy must also get round the guest, or leave it and come back. A binding energy is positive where the two attract. The activation energies are the highest saddle over the lone guest on its site, with and without the cost of making the vacancy, and hold at low temperature while few guests are paired. But where a vacancy costs less than the binding energy, most guests on these sites are paired in equilibrium, so the one with equilibrium vacancies counts from the pair, and equals the migration barrier. Clusters aren't allowed for. A guest that prefers another sort of site has to pay that difference too. A removed host atom goes to a reservoir at either of two limits. Each is where the host meets that pure element (hexagonal close-packed Sc; face-centred cubic Al) or, if that comes first, where the other element's vacancies cost nothing. Each method has its own limits, which are named as in r²SCAN. These are outer bounds, which ignore antisites, the host's other compounds and any that the guest would form. A relaxation volume is by how much the defect would swell a free crystal, and directions are on the conventional cell's three axes.", "known_errors": "Against measurements, the main method's activation energies with equilibrium vacancies, taken at a pure element's chemical potential or midway between the two and not at these records' narrower limits, were 51% off on average (2.25 eV, and at worst 101% too high, for Mo in MoSi₂) for 10 cases in TiC, ZrC, NbC, NiAl, MoSi₂, TiSi₂, CoSi₂ and TiN, and 9 were too high. That misses our mark for the values. The other functionals erred alike. The cell's size and the search's limits explain a part. The rest, which wasn't tested, is probably that real samples are off stoichiometry, and diffuse by clusters of defects or along boundaries. So diffusion in a real film may be many decades faster. The barrier wasn't checked apart from the other terms. In tests, a final mesh 1.6 times as dense moved 9 barriers by 0.01 eV on average (0.4% of their size, and 0.03 eV at most), and 21 vacancies' formation energies by 0.03 eV on average (1.4% of their size, and 0.13 eV at most). Cells of twice the size moved 14 barriers by 0.09 eV on average (3.0% of their size, and 0.39 eV at most), and 12 vacancies' formation energies by 0.07 eV on average (2.3% of their size, and 0.29 eV at most). VASP in our DFT code's place moved 7 barriers by 0.01 eV on average (0.3% of their size, and 0.02 eV at most), and 4 vacancies' formation energies by 0.01 eV on average (0.3% of their size, and 0.02 eV at most). The search can miss a lower path or form. Of 53 routes that a test searched again, twice as hard and with other potentials, 4 ended with a saddle or a resting form over 0.1 eV lower, and 2 with one that much higher, by up to 23% of the barrier. Binding energies are less sure in proportion. The denser mesh moved 7 of them by 0.03 eV on average (9% of their size, and 0.06 eV at most), and the larger cells moved 10 by 0.04 eV (10%, and 0.14 eV at most).", "doubts": ["Some of these results are doubtful; see the notes after them."], "host": {"name": "ScAl", "structure": "CsCl type", "space_group": "Pm-3m (221)", "r²SCAN lattice constants, Å": [3.371, 3.371, 3.371], "r²SCAN bulk modulus, GPa": 81, "supercell": "108 sites, at least 14.3 Å from their images", "formation energy, eV per atom": {"r²SCAN": -0.49, "PBEsol": -0.47, "RPBE": -0.43, "optB86b-vdW": -0.48}, "r²SCAN mean Bader charges, e": {"Sc": 1.28, "Al": -1.28}, "r²SCAN chemical potentials, in eV from the pure elements'": {"Sc-rich": {"Sc": 0.0, "Al": -0.98}, "Al-rich": {"Sc": -0.98, "Al": 0.0}}}, "values": {"migration barrier, eV": {"r²SCAN": 2.78, "PBEsol": 2.62, "RPBE": 2.44, "optB86b-vdW": 2.52}, "vacancy's formation energy, eV": {"against pure Al": {"r²SCAN": 1.44, "PBEsol": 1.51, "RPBE": 1.24, "optB86b-vdW": 1.44}, "Sc-rich": {"r²SCAN": 0.45, "PBEsol": 0.58, "RPBE": 0.38, "optB86b-vdW": 0.49}, "Al-rich": {"r²SCAN": 1.44, "PBEsol": 1.51, "RPBE": 1.24, "optB86b-vdW": 1.44}}, "activation energy with equilibrium vacancies, eV": {"Sc-rich": {"r²SCAN": 3.23, "PBEsol": 3.19, "RPBE": 2.8, "optB86b-vdW": 3.0}, "Al-rich": {"r²SCAN": 4.21, "PBEsol": 4.12, "RPBE": 3.67, "optB86b-vdW": 3.95}}, "binding energy of the lowest pair, eV": {"r²SCAN": 0.01, "PBEsol": 0.01, "RPBE": 0.02, "optB86b-vdW": 0.01}, "activation energy at a fixed concentration of vacancies, eV": {"r²SCAN": 2.77, "PBEsol": 2.61, "RPBE": 2.43, "optB86b-vdW": 2.5}, "r²SCAN binding energy of a pair 5.84 Å apart, eV": 0.01, "the path's highest hop that moves the guest": {"in which": "the guest moves 3.42 Å", "its top over the lowest pair, eV": {"r²SCAN": 2.5, "PBEsol": 2.42, "RPBE": 2.19, "optB86b-vdW": 2.3}}, "directions": "That barrier is for travel in all three dimensions.", "agreement": "r²SCAN, PBEsol, RPBE and optB86b-vdW put the migration barrier from 2.44 to 2.78 eV, a spread of 12% of r²SCAN's value."}, "rates": {"about": "Each is log₁₀ of a rate in s⁻¹, as ν exp(−E/kT) with that functional's energy. ν is 6.5 THz, the frequency in a sine-shaped well of the limiting hop's r²SCAN height, length and mass. That leaves out the entropy and the number of equivalent hops, which can add two or more decades, and an error of 0.1 eV is 0.75 decades at 400 °C.", "one pair's passages over the highest saddle": {"100 °C": {"r²SCAN": -24.8, "PBEsol": -22.5, "RPBE": -20.2, "optB86b-vdW": -21.2}, "400 °C": {"r²SCAN": -8.0, "PBEsol": -6.8, "RPBE": -5.5, "optB86b-vdW": -6.0}, "800 °C": {"r²SCAN": -0.3, "PBEsol": 0.5, "RPBE": 1.3, "optB86b-vdW": 1.0}}}, "the lowest form, in r²SCAN": {"form": "The guest is on a site of Al, 0.06 Å from its centre. Empty site: Al (5.8 Å from the guest).", "guest's nearest atoms' distances, Å": {"Sc": [2.93, 2.93, 2.93, 2.97, 2.98, 2.98, 3.01, 3.02], "Al": [3.32, 3.32, 3.33, 3.4, 3.4, 3.4]}, "guest's Bader charge, e": -1.17, "guest's Bader volume, Å³": 26.2, "guest's moment, μB": 0.0, "relaxation volume, Å³": 2.8, "atoms around the guest (x y z from it, Å)": "Sc -1.74 -1.67 1.67; Sc 1.67 1.74 1.67; Sc 1.67 -1.67 -1.74; Sc -1.74 1.74 1.67; Sc -1.74 -1.67 -1.74; Sc 1.67 1.74 -1.74; Sc -1.73 1.74 -1.74; Sc 1.75 -1.74 1.74; Al -0.01 0.02 3.32; Al -0.02 -3.32 -0.02; Al 3.33 0.02 -0.02; Al -3.40 0.03 -0.03; Al -0.03 3.40 -0.03; Al -0.03 0.03 -3.40"}, "the highest saddle, in r²SCAN": {"on a hop in which": "an atom of Al moves 3.39 Å", "that atom's nearest atoms' distances, Å": {"Sc": [2.65, 2.65, 2.66, 2.66]}, "guest's nearest atoms' distances, Å": {"Sc": [2.93, 2.93, 2.97, 2.97, 2.97, 2.97, 2.98, 2.98], "Al": [3.19, 3.27, 3.43, 3.44, 3.45, 3.74]}, "guest's Bader charge, e": -1.3, "guest's Bader volume, Å³": 27.5, "guest's moment, μB": 0.0, "relaxation volume, Å³": 14.5, "atoms around the guest (x y z from it, Å)": "Sc -1.61 1.67 -1.79; Sc -1.61 1.67 1.79; Sc -1.62 -1.58 -1.92; Sc -1.62 -1.56 1.94; Sc 1.66 -1.83 -1.64; Sc 1.65 -1.83 1.65; Sc 1.84 1.65 -1.66; Sc 1.84 1.65 1.66; Al -3.19 0.00 0.00; Al 0.06 3.27 0.00; Al 3.43 -0.17 0.01; Al 0.22 0.01 -3.43; Al 0.23 0.01 3.44"}, "path": {"about": "Energies here are r²SCAN's with the quicker settings, over form A, which is the lowest with the final ones. These hops can be repeated without end, and each round advances the guest by 1.95 Å along [1 -1 -1] on average.", "forms": {"A": {"energy, eV": 0.0, "form": "The guest is on a site of Al, 0.06 Å from its centre. Empty site: Al (5.8 Å from the guest)."}, "B": {"energy, eV": 0.04, "form": "The guest is on a site of Al, 0.03 Å from its centre. Empty site: Al (4.7 Å from the guest)."}, "C": {"energy, eV": 0.14, "form": "The guest is on a site of Al, 0.03 Å from its centre. Empty site: Al (3.4 Å from the guest)."}}, "hops": [{"from": "A", "to": "B", "in which": "an atom of Al moves 3.39 Å", "top, eV": 2.72}, {"from": "B", "to": "C", "in which": "an atom of Al moves 3.39 Å", "top, eV": 2.75}, {"from": "C", "to": "C", "in which": "the guest moves 3.42 Å", "top, eV": 2.48}, {"from": "C", "to": "B", "in which": "an atom of Al moves 3.39 Å", "top, eV": 2.75}, {"from": "B", "to": "A", "in which": "an atom of Al moves 3.39 Å", "top, eV": 2.72}]}, "notes_on_the_results": {"doubts": ["With the highest saddle the whole cell distorts (its far half by 0.10 Å), so that energy may depend much on the cell's size.", "A host atom's hop limits the path, and atoms can take wrong sites well under its top. Cycles with two host atoms on wrong sites weren't tried, so the barrier is an upper bound."]}, "run_times": ["r²SCAN relaxation of the perfect supercell, in our DFT code (108 atoms): 83 s on 16 vCPUs (AMD EPYC).", "r²SCAN single points at the full cutoff, on the fine mesh with a search for lower electronic states, and on the coarse mesh, in our DFT code, 8 runs (107 to 108 atoms): 26 to 40 s each on one H100.", "single points in PBEsol, RPBE, optB86b-vdW, in our DFT code, 4 runs (107 to 108 atoms): 12 to 40 s each on one H100.", "relaxations of a reference crystal or molecule in each functional, in our DFT code, 8 runs (1 to 2 atoms): 5 to 22 s each on 8 vCPUs (AMD EPYC, AMD EPYC 9755, Intel Xeon, Intel Xeon 6975P-C).", "a search for forms and paths with the learned potential PET-OMat-S 1.0, which only proposes structures (107 atoms): 466 s on 8 vCPUs (Intel Xeon).", "a stretch of the search for the lowest path, which is many r²SCAN relaxations and elastic bands, in our DFT code (107 atoms): 134 s on one H100.", "a search for single sites' forms with the learned potential PET-OMat-S 1.0, which only proposes structures, 2 runs (107 to 108 atoms): 37 to 127 s each on 4 vCPUs (Intel Xeon).", "r²SCAN relaxations of one site, in our DFT code, 2 runs (107 to 108 atoms): 78 to 117 s each on 8 vCPUs (AMD EPYC, AMD EPYC 9755)."]}